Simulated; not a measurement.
{"material": "amorphous ZrSiO₄", "defect": "Ti in place of Zr", "method": "These results are calculated by density functional theory, in the hybrid HSE06 unless a key names another functional. The film is modelled by 6 periodic cells, with no surface, which were chosen from 8 for a low energy, a wide gap and few dangling bonds. First the learned potential PET-MAD-S 1.6 quenched them from the melt at about 70 K/ps, with springs to keep hot anions from pairing. r²SCAN then aged each by keeping whichever of over 100 local disturbances lowered it, and r²SCAN+rVV10 relaxed it to zero stress. Plain r²SCAN then relaxed its atoms once more. Each site is a random Zr atom of a cell. The film only relaxes about the defect, and isn't melted or annealed with it, so an impurity that was there during growth may be bonded otherwise. Our plane-wave PAW DFT code relaxed each charge at fixed volume and spin, first in r²SCAN (500 eV) from distorted starts and from the neighbouring charges' structures, and then in HSE06 (450 eV) from the best of those, at Γ. Spin–orbit coupling and zero-point motion are left out. Charged cells have Kumagai and Oba's correction, and vertical levels that of Gake et al., both in our own code, with the film's dielectric constants from perturbation theory in r²SCAN, at Γ in one to three of its cells.", "known_error": "In our tests, mostly on vacancies, H and main-group guests in oxides and nitrides, a site's thermodynamic level in HSE06 moved by 0.05 eV in VASP at the same structures (root mean square), by 0.2 in a cell four times as large, and by 0.2 with 60% more starts, which moved a mean of six sites by 0.1. Most hardly moved, and a few by 1 eV or more. Those starts moved HSE06's vertical levels by 0.4 eV, and formation energies in both HSE06 and r²SCAN by 0.2, apart from two sites in Si₃N₄. Where we compared them, HSE06's gaps of such cells lay from about 1.5 eV under measured ones (SiO₂ and AlN) to about 1 over (Nb₂O₅), so whether a level near an edge is in a real film's gap isn't settled.", "check_against_measurements": "In HSE06, eleven vertical levels in amorphous oxides were 0.9 eV from measured absorption, photoemission and detrapping energies (root mean square), which misses our bar of 0.6, though an absorption also has the attraction that these leave out. The error in a change was 1.2 eV, against 2.1 for predicting none. HSE06's thermodynamic levels in two silicate glasses failed against redox potentials in melts: under 80% of pairs were in order, and changes were worse than predicting none. A melt compensates each charge and these cells don't, and the errors follow the defect's charge, by about 1 eV for each unit.", "definitions": "A level is the Fermi level at which two relaxed charges are equal in energy, whatever barrier lies between them. A vertical level keeps the atoms of its first charge, and has no attraction between electron and hole. Each method's edges are its own highest filled and lowest empty levels of the same cell with nothing added. They can be tail states, and they and the film's own traps can lie on the miscoordinated atoms that a fast quench leaves. U is the level at which a charge gains an electron less that at which it loses one. It is given only at sites where every carrier is on or beside the defect, and the spin on the Ti changes in both steps with no bond between anions made or broken, so its mean needn't be the difference of the mean levels. A carrier counts as spread if under about half of it lies in a sphere of 15 atoms' volume. So small a cell can't hold a shallow, hydrogen-like state. A state with no unpaired electron is spin-restricted. Each method has its own state of each charge, which is the lowest that it found, except that one with a spread carrier has to be 0.7 eV lower to count, and one with a carrier trapped elsewhere 0.5 eV. Charges that weren't tried can be lower, as the film itself can trap further carriers. A bond is any contact within 0.45 Å of the covalent radii's sum that no third atom bridges at over 80°. Formation energies have the Fermi level at the method's own valence edge, and exchange atoms with ω-Ti and ω-Zr. They leave out what the glass itself gained, where undoing the defect shows a gain. If the Ti held all the change, its formal valence would be the charge plus 4. An atom's spin or share is that in its Voronoi cell.", "charges_tried": ["+1", "0", "−1", "−2"], "site": "2 of 6", "place_angstrom": [7.38, 7.28, 7.28], "bonds_of_the_Zr_that_was_there_in_r2scan": "O at 1.92, O at 2.00, O at 2.07, O at 2.09, O at 2.17 Å", "the_host_cells_atoms_by_number_of_bonds_in_r2scan": {"O": {"2": 32, "3": 39, "4": 1}, "Si": {"4": 18}, "Zr": {"5": 3, "6": 7, "7": 8}}, "structure_before_relaxing_made_from_the_r2scan_host": {"lattice_angstrom": [[11.028, 0.114, 0.381], [0.112, 11.26, 0.017], [0.367, 0.01, 11.612]], "positions_angstrom": {"O1": [5.9, 6.84, 2.68], "O2": [11.51, 11.15, 10.94], "O3": [-0.08, 6.08, 7.48], "O4": [7.45, 10.49, 5.19], "O5": [1.99, 9.55, 8.91], "O6": [4.42, 2.88, 4.65], "O7": [8.17, 1.47, 6.29], "O8": [6.18, 8.03, 11.2], "O9": [11.1, 9.07, 1.96], "O10": [3.85, 5.33, 5.72], "O11": [1.14, 10.84, 6.61], "O12": [5.14, 4.31, 2.47], "O13": [6.89, -0.25, 10.3], "O14": [5.23, 5.64, 10.82], "O15": [6.33, 10.91, 7.71], "O16": [4.76, 4.67, 8.41], "O17": [9.39, 10.22, 3.48], "O18": [1.28, 6.15, 5.4], "O19": [2.7, 10.31, 11.41], "O20": [9.18, 3.65, 7.45], "O21": [5.06, 1.32, 9.52], "O22": [7.92, 8.37, 1.56], "O23": [2.5, 5.04, 3.43], "O24": [4.96, 10.0, 1.11], "O25": [2.21, 4.19, 0.99], "O26": [0.69, 2.37, -0.25], "O27": [0.73, 9.95, 4.07], "O28": [0.64, 6.53, 1.48], "O29": [8.57, 1.56, 2.5], "O30": [10.12, 5.06, 4.32], "O31": [0.73, 7.97, 10.87], "O32": [3.21, 3.15, 10.12], "O33": [4.71, 0.4, 5.49], "O34": [3.58, 7.67, 10.35], "O35": [8.69, 6.06, 6.06], "O36": [5.48, 9.4, 3.85], "O37": [2.67, 9.38, 2.21], "O38": [9.8, 10.63, 6.08], "O39": [6.49, 1.42, 3.72], "O40": [2.38, 7.22, 7.5], "O41": [5.49, 8.11, 7.44], "O42": [6.31, 1.74, 0.93], "O43": [1.35, 2.84, 3.07], "O44": [0.28, 8.41, 6.22], "O45": [6.96, 8.01, 5.37], "O46": [8.93, 7.3, 3.62], "O47": [3.3, 7.43, 4.28], "O48": [8.22, 8.9, 7.86], "O49": [6.65, 3.68, 10.05], "O50": [3.56, 2.24, 7.54], "O51": [9.72, -0.35, 8.96], "O52": [9.34, 9.4, 11.16], "O53": [7.37, 5.11, 3.98], "O54": [0.77, 3.35, 5.64], "O55": [2.47, 0.75, 9.19], "O56": [6.58, 3.38, 6.86], "O57": [9.16, 0.73, 11.39], "O58": [6.99, 6.0, 8.78], "O59": [2.14, 1.23, 4.93], "O60": [10.07, 3.92, 1.77], "O61": [9.07, 3.21, 11.47], "O62": [11.26, 11.65, 2.22], "O63": [9.76, 5.94, 11.79], "O64": [7.19, 10.71, 2.08], "O65": [4.05, 1.13, 2.92], "O66": [3.71, 9.79, 6.68], "O67": [3.67, 7.16, 1.07], "O68": [7.88, 1.68, 8.68], "O69": [7.44, 4.88, 1.45], "O70": [4.62, 10.0, 9.46], "O71": [3.1, 1.89, 0.81], "O72": [10.48, 1.61, 4.68], "Si73": [2.78, 5.98, 4.74], "Si74": [9.98, 10.76, 10.54], "Si75": [8.7, 5.94, 4.43], "Si76": [4.84, 7.13, 11.24], "Si77": [7.92, 2.66, 7.37], "Si78": [7.03, 1.06, 2.18], "Si79": [4.93, 1.39, 4.27], "Si80": [2.52, 2.94, 11.58], "Si81": [6.42, 5.31, 2.64], "Si82": [0.9, 2.18, 4.51], "Si83": [8.86, 4.54, 0.78], "Si84": [5.93, 5.01, 9.49], "Si85": [1.97, 10.68, 10.0], "Si86": [0.98, 7.07, 6.77], "Si87": [5.77, 11.04, 9.24], "Si88": [3.6, 1.94, 9.15], "Si89": [0.27, 9.91, 5.64], "Si90": [10.96, 10.26, 3.03], "Zr91": [4.66, 3.81, 6.65], "Zr92": [7.49, 2.06, 10.69], "Zr93": [2.79, 0.36, 6.58], "Zr94": [4.33, 8.17, 2.81], "Zr95": [1.81, 8.16, 0.52], "Zr96": [3.41, 11.06, 1.43], "Zr97": [10.44, 4.83, 6.52], "Zr98": [10.13, 1.74, 1.04], "Zr99": [8.72, 0.71, 4.54], "Zr100": [6.85, 9.54, 0.31], "Zr101": [3.47, 3.27, 2.59], "Zr102": [7.64, 8.94, 3.62], "Zr103": [0.59, 4.82, 2.38], "Zr104": [3.64, 8.48, 8.39], "Zr105": [9.83, 7.77, 0.8], "Zr106": [5.68, 9.64, 5.95], "Zr107": [8.45, 10.87, 7.6], "Ti108": [7.38, 7.28, 7.28]}}, "gap_in_hse06_ev": 5.5, "gap_in_r2scan_ev": 4.24, "levels": [{"charges": "+1/0", "above_valence_edge_in_hse06_ev": 0.83, "below_conduction_edge_in_hse06_ev": 4.67, "above_valence_edge_in_r2scan_ev": 0.13, "notes_on_hse06": ["Here the spin changes on the atoms beside the Ti, and hardly on the Ti itself."]}, {"charges": "0/−1", "above_valence_edge_in_hse06_ev": 4.8, "below_conduction_edge_in_hse06_ev": 0.7, "above_valence_edge_in_r2scan_ev": 4.14}, {"charges": "−1/−2", "above_valence_edge_in_hse06_ev": 5.58, "below_conduction_edge_in_hse06_ev": -0.08, "above_valence_edge_in_r2scan_ev": 4.57, "notes_on_hse06": ["Here it lies above the conduction edge, so charge −2 is at best metastable."]}], "vertical_levels": [{"from_charge": "+1", "to_charge": "0", "above_valence_edge_in_hse06_ev": 2.61, "below_conduction_edge_in_hse06_ev": 2.88}, {"from_charge": "0", "to_charge": "+1", "above_valence_edge_in_hse06_ev": -0.39, "below_conduction_edge_in_hse06_ev": 5.89, "notes_on_hse06": ["Here it lies within the valence band."]}, {"from_charge": "−1", "to_charge": "0", "above_valence_edge_in_hse06_ev": 3.61, "below_conduction_edge_in_hse06_ev": 1.89}, {"from_charge": "−2", "to_charge": "−1", "above_valence_edge_in_hse06_ev": 4.14, "below_conduction_edge_in_hse06_ev": 1.36}], "u_by_charge_in_hse06_ev": {"−1": 0.78}, "states_in_hse06": [{"charge": "+1", "unpaired_electrons": 1, "carriers": "on or beside the defect", "lowest_of_the_charges_tried_at_fermi_levels": "below 0.83 eV", "formation_energy_in_r2scan_ev": 0.85, "correction_included_in_hse06_ev": 0.02, "bonds_of_the_added_Ti": "O at 1.73, O at 1.84, O at 1.91, O at 2.08, O at 2.10 Å", "atoms_with_most_spin": [{"atom": "O45", "spin": 0.55, "from_the_added_atom_angstrom": 2.1, "bonds": "Ti at 2.08, Zr at 2.14, Zr at 2.16 Å"}, {"atom": "O4", "spin": 0.44, "from_the_added_atom_angstrom": 3.7, "bonds": "Zr at 2.10, Zr at 2.24, Zr at 2.30, Zr at 2.59 Å"}], "other_minima": [{"uncorrected_energy_over_this_in_hse06_ev": 0.42, "unpaired_electrons": 1}], "unpaired_electrons_tried_in_either_method": [1], "starts": {"HSE06": 3, "r²SCAN": 9}, "largest_force_ev_per_angstrom": 0.033, "relaxed_positions_of_atoms_that_moved_over_0.15_angstrom": {"O35": [8.55, 6.17, 6.14], "O45": [7.22, 8.31, 5.48], "O48": [8.16, 8.79, 7.94], "O49": [6.81, 3.75, 9.94], "O56": [6.52, 3.24, 6.83], "O58": [7.03, 6.15, 8.67], "O59": [2.13, 1.33, 5.05], "Si84": [6.04, 5.08, 9.41]}}, {"charge": "0", "unpaired_electrons": 0, "lowest_of_the_charges_tried_at_fermi_levels": "above 0.83 eV and below 4.80 eV", "formation_energy_in_r2scan_ev": 0.98, "bonds_of_the_added_Ti": "O at 1.75, O at 1.88, O at 1.93, O at 1.93, O at 2.10 Å", "unpaired_electrons_tried_in_either_method": [0], "starts": {"HSE06": 1, "r²SCAN": 9}, "largest_force_ev_per_angstrom": 0.038, "relaxed_positions_of_atoms_that_moved_over_0.15_angstrom": {"O14": [5.35, 5.71, 10.7], "O48": [8.15, 8.79, 7.73], "O49": [6.8, 3.78, 9.95], "O58": [7.0, 6.1, 8.55], "Si84": [6.03, 5.08, 9.37], "Ti108": [7.29, 7.37, 7.19]}}, {"charge": "−1", "unpaired_electrons": 1, "carriers": "on or beside the defect", "lowest_of_the_charges_tried_at_fermi_levels": "above 4.80 eV", "formation_energy_in_r2scan_ev": 5.11, "correction_included_in_hse06_ev": 0.24, "bonds_of_the_added_Ti": "O at 1.82, O at 1.98, O at 2.02, O at 2.03, O at 2.16 Å", "atoms_with_most_spin": [{"atom": "Ti108", "spin": 0.83}], "unpaired_electrons_tried_in_either_method": [1], "starts": {"HSE06": 1, "r²SCAN": 7}, "largest_force_ev_per_angstrom": 0.051, "relaxed_positions_of_atoms_that_moved_over_0.15_angstrom": {"O8": [6.13, 8.11, 11.37], "O24": [5.04, 10.46, 0.78], "O37": [2.85, 9.31, 2.15], "O58": [6.98, 6.06, 8.59], "Si84": [6.02, 5.09, 9.39], "Zr94": [4.31, 8.0, 2.88], "Ti108": [7.33, 7.39, 7.17]}}, {"charge": "−2", "unpaired_electrons": 0, "carriers": "on or beside the defect", "formation_energy_in_r2scan_ev": 9.68, "correction_included_in_hse06_ev": 0.76, "bonds_of_the_added_Ti": "O at 1.80, O at 1.96, O at 1.98, O at 1.99, O at 2.20 Å", "other_minima": [{"uncorrected_energy_over_this_in_hse06_ev": -0.36, "unpaired_electrons": 0, "carriers": "some trapped elsewhere in the film"}, {"uncorrected_energy_over_this_in_hse06_ev": -0.27, "unpaired_electrons": 2, "carriers": "some trapped elsewhere in the film"}], "unpaired_electrons_tried_in_either_method": [0, 2], "starts": {"HSE06": 3, "r²SCAN": 15}, "largest_force_ev_per_angstrom": 0.038, "relaxed_positions_of_atoms_that_moved_over_0.15_angstrom": {"O2": [11.4, 11.18, 10.69], "O7": [8.31, 1.27, 6.45], "O10": [4.01, 5.3, 5.68], "O13": [6.78, -0.1, 10.46], "O14": [5.08, 5.82, 10.54], "O16": [4.91, 4.4, 8.4], "O18": [1.43, 6.07, 5.43], "O19": [2.59, 10.45, 11.37], "O28": [0.79, 6.52, 1.53], "O34": [3.51, 7.86, 10.43], "O38": [9.86, 10.42, 5.97], "O42": [6.34, 1.87, 1.03], "O44": [0.49, 8.34, 6.13], "O48": [8.64, 8.39, 7.9], "O49": [6.7, 3.95, 10.31], "O51": [9.29, -0.33, 8.93], "O56": [6.65, 3.22, 6.59], "O58": [6.96, 6.03, 8.55], "O68": [7.72, 2.02, 8.81], "Si74": [9.83, 10.85, 10.45], "Zr91": [4.78, 3.73, 6.58], "Zr92": [7.47, 2.24, 10.74], "Zr105": [9.74, 7.9, 0.75], "Zr106": [5.73, 9.51, 6.04], "Zr107": [8.35, 10.25, 7.34], "Ti108": [7.32, 7.41, 7.17]}}]}